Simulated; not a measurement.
{"formula": "HfPd2Pt", "space_group": "Cmcm", "property": "relaxed structure and formation energy", "method": {"name": "r²SCAN", "program": "our DFT code", "known_error": "On alloys and other crystals with few anions or none in our tests, it missed measured formation enthalpies by 0.05 eV per atom and volumes by 1.5% on average. Its competing phases and elements may have used any of our builds. Put on one zero, their energies agreed within 0.13 meV per atom in nine of ten, but about one magnetic run in fifty ended in another state."}, "notes": ["A learned potential took the relaxation's first steps, and DFT finished it. No distortion of lower symmetry was looked for, except any that an order of spins or orbitals brings, so the crystal may be unstable against one.", "The values with spin–orbit coupling rest on a further run, with no atom moved. All the others leave it out. In our tests on six compounds, our DFT code and VASP differed by 0.01 eV per atom on average in the coupling's effect on the formation energy.", "The hull is built from a list of measured and predicted phases of these elements, in the same method. Most of those were relaxed by a learned potential and then loosely by DFT, which in a few left the potential's cell as it was.", "In our tests the cohesive energies of 22 transition metals missed by 0.4 eV per atom on average, and a compound carries its elements' errors in proportion.", "The states at the Fermi level are averaged over about 0.1 eV.", "The formation energy is relative to hcp Hf, fcc Pd (ferromagnetic in r²SCAN, unlike the real metal; the moments lower that metal by about 10 meV per Pd atom) and fcc Pt."], "values": {"formation_energy_eV_per_atom": -0.967, "energy_above_hull_meV_per_atom": 16, "cohesive_energy_eV_per_atom": 6.03, "band_gap_eV": 0.0, "states_at_fermi_level_per_eV_per_atom": 0.25, "unenhanced_sommerfeld_coefficient_mJ_per_K2_per_mol_of_atoms": 0.59, "density_g_per_cm3": 15.31, "volume_Å3_per_atom": 15.9, "magnetic_order": "none", "formation_energy_with_spin_orbit_eV_per_atom": -0.956, "band_gap_with_spin_orbit_eV": 0.0, "states_at_fermi_level_with_spin_orbit_per_eV_per_atom": 0.24, "dimensions_of_bonding": 3, "is_polar": false, "nearest_neighbours_Å": {"Pd–Pd": 2.78, "Pd–Pt": 2.79, "Hf–Pt": 2.81}, "neighbours": {"Hf": "4 Pt at 2.81 Å and 8 Pd (2 at 2.82, 2 at 2.83 and 4 at 2.85 Å) [anticuboctahedron]", "Pd": "4 Pd (1 at 2.78, 2 at 2.79 and 1 at 2.83 Å), 4 Pt (1 at 2.79, 2 at 2.83 and 1 at 2.86 Å) and 4 Hf (1 at 2.82, 1 at 2.83 and 2 at 2.85 Å) [anticuboctahedron]", "Pt": "8 Pd (2 at 2.79, 4 at 2.83 and 2 at 2.86 Å) and 4 Hf at 2.81 Å [anticuboctahedron]"}, "shortest_distances_of_other_pairs_Å": {"Hf–Hf": 3.96, "Pt–Pt": 3.99}, "lowest_mixture_of_other_formulas": [{"formula": "Hf2Pd3Pt3", "space_group": "Pmmm", "share_of_atoms": 0.667, "formation_energy_eV_per_atom": -1.03, "structure_is_from": "OQMD"}, {"formula": "HfPd3", "space_group": "P6_3/mmc", "share_of_atoms": 0.333, "formation_energy_eV_per_atom": -0.881, "structure_is_from": "the Materials Project"}], "energy_above_that_mixture_meV_per_atom": 14}, "structure": {"cell": {"a": 5.612, "b": 9.801, "c": 4.626}, "sites": [["Hf", "4c", 0, 0.17, 0.25], ["Pd", "8g", 0.2479, 0.4201, 0.25], ["Pt", "4c", 0, 0.6665, 0.25]], "relaxed_in": "r²SCAN", "before_relaxation": {"source": "a calculated one from the Alexandria database", "space_group": "Cmcm", "cell": {"a": 5.651, "b": 9.87, "c": 4.66}, "sites": [["Hf", "4c", 0, 0.17, 0.25], ["Pd", "8g", 0.2481, 0.4197, 0.25], ["Pt", "4c", 0, 0.6669, 0.25]]}}, "notes_on_the_results": {"notes": ["The crystal lies 16 meV per atom above another structure of this formula, one from Alexandria in space group P4/mmm. That structure has a formation energy of −0.983 eV per atom and 15.9 Å³ per atom, and is listed with 4 atoms in its primitive cell. On its own mesh of k-points, that structure's gap is zero in r²SCAN.", "No lower state came from starting with parallel spins.", "Its electrons could fill whole bands, but these overlap the next by at least 1.29 eV."]}, "run_times": {"relaxation_and_ground_state": ["The learned potential PET-MAD, first guess at the structure, which DFT may not use (8 atoms): 18 s on 4 vCPUs (AMD EPYC).", "Our DFT code, r²SCAN single point, 5 runs (8 atoms): from 14 s (280 k-points, light settings) to 32 s (720 k-points) on 4 vCPUs (Intel Xeon), summing to 1.9 min.", "Our DFT code, r²SCAN relaxation, 2 runs (8 atoms, 5 steps): 6 s (300 k-points) and 11 s (720 k-points) on 16 vCPUs (AMD EPYC).", "Our DFT code, r²SCAN single point with band energies (8 atoms, 360 k-points, bands at 283 k-points): 18 s on 16 vCPUs (Intel Xeon).", "Our DFT code, r²SCAN single point with density of states (8 atoms, 175 k-points, 1,400-point k-mesh for the density of states): 13 s on 16 vCPUs (Intel Xeon).", "Our DFT code, r²SCAN+SOC single point with density of states (8 atoms, 175 k-points, 1,400-point k-mesh for the density of states): 31 s on 16 vCPUs (AMD EPYC).", "Together these used 30 vCPU-minutes."]}}